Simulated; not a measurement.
{"formula": "La2NiSnN", "space_group": "P2_1/m", "property": "relaxed structure and formation energy", "method": {"name": "r²SCAN", "program": "dft", "known_error": "On compounds other than oxides and halides in our tests, it missed measured formation enthalpies by 0.06 eV per atom and volumes by 1.6% on average. Its competing phases and elements may have used any of our builds. Put on one zero, their energies agreed within 0.13 meV per atom in nine of ten, but about one magnetic run in fifty ended in another state."}, "notes": ["A learned potential took the relaxation's first steps, and DFT finished it. No distortion of lower symmetry was looked for, except any that an order of spins or orbitals brings, so the crystal may be unstable against one.", "The values with spin–orbit coupling rest on a further run, with no atom moved. All the others leave it out.", "The hull is built from a list of measured and predicted phases of these elements, in the same method. Most of those were relaxed by a learned potential and then loosely by DFT, which in a few left the potential's cell as it was.", "In our tests the cohesive energies of 22 transition metals missed by 0.4 eV per atom on average, and a compound carries its elements' errors in proportion.", "The states at the Fermi level are averaged over about 0.1 eV.", "A label such as La1 counts that element's sites, in the structure's order.", "Our list of phases has no other structure of this formula, so none was compared."], "structure": {"cell": {"a": 6.917, "b": 3.899, "c": 8.976, "beta": 108.83}, "sites": [["La", "2e", 0.2095, 0.25, 0.368], ["La", "2e", 0.2139, 0.25, 0.9727], ["Ni", "2e", 0.5631, 0.25, 0.7662], ["Sn", "2e", 0.6913, 0.25, 0.3072], ["N", "2e", 0.8507, 0.25, 0.8419]], "relaxed_in": "r²SCAN", "before_relaxation": {"source": "a calculated one from the Alexandria database", "space_group": "P2_1/m", "cell": {"a": 6.938, "b": 3.881, "c": 9.018, "beta": 108.87}, "sites": [["La", "2e", 0.2114, 0.25, 0.3656], ["La", "2e", 0.2132, 0.25, 0.9726], ["Ni", "2e", 0.5615, 0.25, 0.7674], ["Sn", "2e", 0.699, 0.25, 0.3107], ["N", "2e", 0.8515, 0.25, 0.8432]]}}, "values": {"formation_energy_eV_per_atom": -0.976, "energy_above_hull_meV_per_atom": 32, "cohesive_energy_eV_per_atom": 5.09, "band_gap_eV": 0.0, "states_at_fermi_level_per_eV_per_atom": 0.34, "unenhanced_sommerfeld_coefficient_mJ_per_K2_per_mol_of_atoms": 0.8, "density_g_per_cm3": 6.8, "volume_Å3_per_atom": 22.91, "magnetic_order": "none", "formation_energy_with_spin_orbit_eV_per_atom": -0.978, "band_gap_with_spin_orbit_eV": 0.0, "states_at_fermi_level_with_spin_orbit_per_eV_per_atom": 0.34, "dimensions_of_bonding": 3, "is_polar": false, "nearest_neighbours_Å": {"Ni–N": 1.88, "La–N": 2.41, "Ni–Sn": 2.57}, "neighbours": {"La1": "2 N at 2.65 Å (95° apart), 2 Ni at 2.99 Å, 4 Sn (2 at 3.39, 1 at 3.45 and 1 at 3.55 Å) and 5 La (1 at 3.56, 2 at 3.90 and 2 at 3.99 Å) [1 more Ni at 3.62 Å]", "La2": "3 N (1 at 2.41 and 2 at 2.69 Å), 2 Ni at 3.06 Å, 3 Sn (2 at 3.41 and 1 at 3.68 Å) and 7 La at 3.56 to 3.99 Å [1 more Ni at 3.49 Å]", "Ni": "1 N at 1.88 Å, 2 Sn at 2.57 Å and 4 La (2 at 2.99 and 2 at 3.06 Å)", "Sn": "2 Ni at 2.57 Å (99° apart) and 7 La at 3.39 to 3.68 Å", "N": "1 Ni at 1.88 Å and 5 La (1 at 2.41, 2 at 2.65 and 2 at 2.69 Å) [NNiLa₅ octahedron, uneven bonds, angles 81 to 104°]"}, "shortest_distances_of_other_pairs_Å": {"Ni–Ni": 3.9, "Sn–Sn": 3.9}, "lowest_mixture_of_other_formulas": [{"formula": "La2NiN2", "space_group": "I4/mmm", "share_of_atoms": 0.412, "formation_energy_eV_per_atom": -1.252, "structure_is_from": "Alexandria"}, {"formula": "La4Ni2Sn5", "space_group": "C2/m", "share_of_atoms": 0.324, "formation_energy_eV_per_atom": -0.776, "structure_is_by_analogy": true}, {"formula": "La6Sn3N2", "space_group": "I4/mmm", "share_of_atoms": 0.194, "formation_energy_eV_per_atom": -1.158, "structure_is_from": "Alexandria"}, {"formula": "LaNi5", "space_group": "P6/mmm", "share_of_atoms": 0.071, "formation_energy_eV_per_atom": -0.235, "structure_is_from": "the Materials Project"}], "energy_above_that_mixture_meV_per_atom": 32}, "notes_on_the_results": {"notes": ["Through its 2 N, La1 shares an edge with 1 La, and corners with 6 La (La–N–La 95 to 162°). Through its 3 N, La2 shares edges with 3 La, and corners with 6 La (La–N–La 93 to 162°). That count leaves out Ni and Sn.", "The formation energy is relative to double hcp La, ferromagnetic fcc Ni, grey Sn and N₂ molecules.", "No lower state came from starting with parallel or opposed spins."]}, "run_times": {"relaxation_and_ground_state": ["The learned potential PET-OMat, first guess at the structure, which DFT may not use (10 atoms): 10 s on 4 vCPUs (AMD EPYC).", "r²SCAN single point, 5 runs (10 atoms): from 15 s (150 k-points, light settings) to 26 s (48 k-points, spin-polarised) on 4 vCPUs (AMD EPYC), summing to 91 s.", "r²SCAN single point, 9 runs: from 11 s (10 atoms, 140 k-points, spin-polarised, light settings) to 25 s (20 atoms, 75 k-points, spin-polarised, light settings) on 16 vCPUs (AMD EPYC), summing to 2.3 min.", "r²SCAN relaxation (10 atoms, 168 k-points, 6 steps): 15 s on 16 vCPUs (AMD EPYC).", "r²SCAN single point with band energies (10 atoms, 200 k-points, bands at 306 k-points): 15 s on 16 vCPUs (AMD EPYC).", "r²SCAN single point with density of states (10 atoms, 96 k-points, 768-point k-mesh for the density of states): 10 s on 16 vCPUs (AMD EPYC).", "r²SCAN+SOC single point with density of states (10 atoms, 96 k-points, 768-point k-mesh for the density of states): 51 s on 16 vCPUs (AMD EPYC).", "Together these used 68 vCPU-minutes."]}}